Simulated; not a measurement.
{"formula": "Fr2LiGaF6", "space_group": "P-3m1", "property": "refractive index and optical absorption", "method": {"name": "r²SCAN with spin–orbit coupling, by independent particles, with the shift that would give HSE06's gap without the coupling, and without excitons, local fields or phonons", "program": "dft", "known_error": "In our tests it missed 15 measured gaps of compounds of Tl, Pb or Bi by 0.4 eV on average, mostly too low, and eight refractive indices were 4% too high."}, "notes": ["Each transition is smeared by 0.1 eV, which limits how well an onset is placed.", "The onsets rest on HSE06's gap, which is too narrow in such halides, and leave out excitons, which lower a real edge and so take back part of that error. In our tests on five, that gap lay from 1.5 eV under the measured edge of absorption to 0.3 above it.", "The remaining notes are on the crystal's structure and ground state.", "Nearly all the compounds of Fr from which the hull is built are copies of like elements' compounds, so a missing competing phase is likelier than usual.", "The gap of a halide in r²SCAN is typically 25 to 35% too narrow, by our tests.", "With spin–orbit coupling a gap in r²SCAN is usually too narrow, so it needn't be nearer the real one than the gap without."], "values": {"refractive_index_at_long_wavelengths": 1.52, "electronic_permittivity": 2.31, "refractive_index_at_589_nm": 1.53, "birefringence_at_long_wavelengths": 0.003, "birefringence_at_589_nm": 0.003, "abbe_number": 85, "onset_of_direct_absorption_at_1_per_μm_eV": 8.04, "onset_above_band_gap_eV": 0.07, "onset_of_direct_absorption_at_10_per_μm_eV": 8.88, "direct_absorption_at_589_nm_per_μm": 0, "efficiency_of_an_ideal_solar_cell_0.5_μm_thick_by_direct_absorption_percent": 0.0}, "structure": {"cell": {"a": 6.377, "c": 5.077}, "sites": [["Fr", "2d", "1/3", "2/3", 0.2288], ["Li", "1a", 0, 0, 0], ["Ga", "1b", 0, 0, 0.5], ["F", "6i", 0.1356, 0.8644, 0.73]], "relaxed_in": "r²SCAN", "starting_structure": "a guess, made by putting other elements into another crystal's structure, with its cell estimated from like compounds, by learned potentials and a fit to DFT's volumes"}, "ground_state": {"method": "r²SCAN", "program": "dft", "energy_above_hull_meV_per_atom": 0, "magnetic_order": "none"}, "notes_on_the_results": {"notes": ["Every transition is moved up by 1.24 eV, which without the coupling would make the least direct gap 8.26 eV, as in HSE06. The coupling narrows r²SCAN's least direct gap by 0.27 eV, to 6.75 eV, which the shift makes 7.99 eV. It narrows r²SCAN's band gap by 0.24 eV, and the same change turns the 8.21 eV in HSE06 into 7.97 eV.", "Some polarisation reaches 1 per μm at 8.01 eV, and at 8.32 eV all of them do, a spread of 0.31 eV. By axis, it is first reached at 8.01 eV across c and 8.32 eV along c.", "Up to 15 eV, the mean ε₂, smoothed by 0.1 eV, has peaks of 2.7 at 12.5 eV and 2.9 at 13.6 eV.", "Without the coupling, by the same functional and shift, absorption would reach 1 per μm at 8.34 eV, which is 0.13 eV above its band gap of 8.21 eV; the spread between polarisations would be 0.32 eV; the index at 589 nm would be 1.52; the Abbe number would be 89.5; a film's efficiency would be 0.0%.", "HSE06's own gap with the coupling is 7.73 eV, where this spectrum takes 7.97."]}, "run_times": {"this_property": ["r²SCAN single point (10 atoms, 60 k-points): 7 s on 4 vCPUs (Intel Xeon).", "HSE06 single point with band energies (10 atoms, 36 k-points, bands at 3 k-points): 15 s on 16 vCPUs (Intel Xeon).", "r²SCAN+SOC single point with band energies (10 atoms, 60 k-points, with a search for the band edges over many further k-points): 41 s on 16 vCPUs (Intel Xeon).", "r²SCAN+SOC single point with independent-particle optics (10 atoms, 150 k-points, 9,600-point k-mesh for the optics, 84 empty bands): 44 min on 32 vCPUs (Intel Xeon).", "r²SCAN single point with independent-particle optics (10 atoms, 150 k-points, 9,600-point k-mesh for the optics, 42 empty bands): 1.8 min on 16 vCPUs (AMD EPYC).", "r²SCAN single point with independent-particle optics (10 atoms, 150 k-points, 42 empty bands, k·p interpolation between the k-points): 4.2 min on 4 vCPUs (Intel Xeon).", "Together these used 24 vCPU-hours."]}}